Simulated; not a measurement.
{"formula": "NpBr4", "space_group": "C2/m", "property": "effective masses", "method": {"name": "r²SCAN+rVV10 without spin–orbit coupling or phonons, as the bare bands' conductivity masses, averaged over each edge's carriers at 300 K", "program": "The DFT code and BoltzTraP2 26.3.1"}, "notes": ["The layers lie in the ab plane.", "A carrier's mass is the harmonic mean over directions.", "The distance to the next band is the least at one k-point, among the states within 0.1 eV of the edge.", "A density-of-states mass is that of one band with both spins which would hold as many carriers.", "The moments are held in their order, which a real crystal may have lost at 300 K. Another order, even of nearly the same energy, can halve or double a heavy mass.", "In reality an actinide's 5f bands are much changed by spin–orbit coupling and by correlation, which are left out, so the figures for any edge that is made of them are only a rough guide.", "Coordinates of k are in the reciprocal axes of the conventional cell.", "The remaining notes are on the crystal's structure and ground state.", "A partly filled 5f shell has several states in r²SCAN, and a calculation can end in one that is up to 0.1 eV per atom above the lowest, with another gap and another ranking of the magnetic orders.", "The ground state's moments on neptunium are the spins alone, without the orbital moments that spin–orbit coupling brings. The real moments on neptunium, and their order, may be quite different, or they may vanish.", "r²SCAN puts the filled 5f levels of neptunium too high and the empty ones too low, so the real gap may be much wider than r²SCAN's, as it was by 1.5 to 2 eV in our tests of three dioxides.", "With spin–orbit coupling a gap in r²SCAN+rVV10 is usually too narrow, so it needn't be nearer the real one than the gap without.", "r²SCAN+rVV10 can choose the wrong magnetic order, or give one to a crystal that really has none."], "caution": "Some of these results are doubtful; see the notes after them.", "structure": {"cell": {"a": 11.186, "b": 8.754, "c": 6.936, "beta": 98.47}, "sites": [["Np", "4i", 0.1955, 0, 0.4464], ["Br", "4i", 0.0603, 0, 0.7574], ["Br", "4i", 0.3346, 0, 0.1696], ["Br", "8j", 0.1389, 0.3063, 0.3108]], "relaxed_in": "r²SCAN+rVV10", "starting_structure": "a calculated one, made by putting other elements into a structure from the Materials Project or the Crystallography Open Database and relaxing it with the learned potential PET-OMat"}, "values": {"electron_mass_mₑ": 5.5, "electron_masses_by_direction_mₑ": {"at 11° from a": 3.5, "along b": 4.5, "at 11° from the normal to the ab plane": 23}, "electron_mass_within_layers_mₑ": 4.0, "electron_density_of_states_mass_mₑ": 5.0, "effective_density_of_conduction_states_at_300_K_per_cm3": 2.8e+20, "conduction_bottom_at": "Γ", "distance_to_the_next_conduction_band_of_its_spin_eV": 0.0, "distance_to_the_conduction_bottom_of_the_other_spin_eV": 1.04, "hole_mass_mₑ": 4.0, "hole_masses_by_direction_mₑ": {"at 17° from a": 3.1, "at 17° from the normal to the ab plane": 4.0, "along b": 5.8}, "hole_mass_within_layers_mₑ": 4.1, "hole_density_of_states_mass_mₑ": 4.3, "effective_density_of_valence_states_at_300_K_per_cm3": 2.2e+20, "valence_top_at": "zone-boundary point k = (0.5, 0.5, 0)", "distance_to_the_next_valence_band_of_its_spin_eV": 0.03, "distance_to_the_valence_top_of_the_other_spin_eV": 0.31}, "ground_state": {"method": "r²SCAN+rVV10", "program": "dft", "energy_above_hull_meV_per_atom": 10, "magnetic_order": "ferromagnetic", "kind_of_order_is_decided_in_this_method": false}, "notes_on_the_results": {"notes": ["The valence band comes within 0.02 eV of its top at Γ too.", "HSE06 puts the valence top at zone-boundary point k = (0, 0, 0.5), so the holes' masses may differ from these.", "The gap of these bands, 0.99 eV, is well under HSE06's, 2.08, so their edges may be other states than the real ones, or have other shapes.", "The remaining notes are on the crystal's structure and ground state.", "The crystal lies 10 meV per atom above another structure of this formula, one built by analogy with a form of ThBr₄, in space group I4_1/a.", "The magnetic order is undecided, since the lowest states are too close to rank with confidence.", "The magnetic order is in doubt, since the runs that ranked the orders may have filled the orbitals differently."], "on_the_method": {"known_error": "We have no test on magnets or on bands as narrow as its electrons' and holes', whose masses depend strongly on the functional, and whose real carriers often hop as small polarons."}}, "run_times": {"this_property": ["r²SCAN+rVV10 single point with band energies, 5 runs (10 atoms, 135 k-points, spin-polarised): from 58 s (bands at 286 k-points) to 2.6 min (bands at 320 k-points) on 16 vCPUs, summing to 8.0 min.", "BoltzTraP2, band interpolation and Boltzmann transport (10 atoms, 14 bands, 510 irreducible k-points): 7 s on 4 vCPUs (AMD EPYC).", "Together these used 2.1 vCPU-hours."]}}